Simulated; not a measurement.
{"formula": "HfZr4Ru", "space_group": "C2/m", "property": "relaxed structure and formation energy", "method": {"name": "r²SCAN", "program": "dft", "known_error": "On alloys and other crystals with few anions or none in our tests, it missed measured formation enthalpies by 0.05 eV per atom and volumes by 1.5% on average. Its competing phases and elements may have used any of our builds. Put on one zero, their energies agreed within 0.13 meV per atom in nine of ten, but about one magnetic run in fifty ended in another state."}, "notes": ["A learned potential took the relaxation's first steps, and DFT finished it. No distortion of lower symmetry was looked for, except any that an order of spins or orbitals brings, so the crystal may be unstable against one.", "The values with spin–orbit coupling rest on a further run, with no atom moved. All the others leave it out.", "The hull is built from a list of measured and predicted phases of these elements, in the same method. Most of those were relaxed by a learned potential and then loosely by DFT, which in a few left the potential's cell as it was.", "In our tests the cohesive energies of 22 transition metals missed by 0.4 eV per atom on average, and a compound carries its elements' errors in proportion.", "The states at the Fermi level are averaged over about 0.1 eV.", "A label such as Zr1 counts that element's sites, in the structure's order.", "The formation energy is relative to hcp Hf, ω-Zr (lower in r²SCAN than its usual form) and hcp Ru.", "Our list of phases has no other structure of this formula, so none was compared."], "structure": {"cell": {"a": 10.378, "b": 4.872, "c": 5.991, "beta": 124.19}, "sites": [["Hf", "2a", 0, 0, 0], ["Zr", "4i", 0.2937, 0, 0.6516], ["Zr", "4i", 0.3515, 0, 0.1905], ["Ru", "2c", 0, 0, 0.5]], "relaxed_in": "r²SCAN", "before_relaxation": {"source": "a calculated one from the Alexandria database", "space_group": "C2/m", "cell": {"a": 10.383, "b": 4.889, "c": 5.993, "beta": 124.15}, "sites": [["Hf", "2a", 0, 0, 0], ["Zr", "4i", 0.2967, 0, 0.6538], ["Zr", "4i", 0.3503, 0, 0.1897], ["Ru", "2c", 0, 0, 0.5]]}}, "values": {"formation_energy_eV_per_atom": -0.211, "energy_above_hull_meV_per_atom": 77, "cohesive_energy_eV_per_atom": 6.11, "band_gap_eV": 0.0, "states_at_fermi_level_per_eV_per_atom": 0.67, "unenhanced_sommerfeld_coefficient_mJ_per_K2_per_mol_of_atoms": 1.58, "density_g_per_cm3": 8.54, "volume_Å3_per_atom": 20.88, "magnetic_order": "none", "formation_energy_with_spin_orbit_eV_per_atom": -0.213, "band_gap_with_spin_orbit_eV": 0.0, "states_at_fermi_level_with_spin_orbit_per_eV_per_atom": 0.66, "dimensions_of_bonding": 3, "is_polar": false, "nearest_neighbours_Å": {"Zr–Ru": 2.65, "Hf–Ru": 3.0}, "neighbours": {"Hf": "2 Ru at 3.00 Å and 12 Zr at 3.14 to 3.40 Å", "Zr1": "1 Ru at 2.65 Å, 7 Zr at 2.86 to 3.27 Å and 3 Hf (2 at 3.14 and 1 at 3.34 Å)", "Zr2": "2 Ru at 2.92 Å, 8 Zr at 2.93 to 3.27 Å and 3 Hf (1 at 3.15 and 2 at 3.40 Å)", "Ru": "6 Zr (2 at 2.65 and 4 at 2.92 Å) and 2 Hf at 3.00 Å"}, "lowest_mixture_of_other_formulas": [{"formula": "Zr", "share_of_atoms": 0.667}, {"formula": "HfRu", "space_group": "Pm-3m", "share_of_atoms": 0.333, "formation_energy_eV_per_atom": -0.864, "structure_is_from": "the Materials Project"}], "energy_above_that_mixture_meV_per_atom": 77}, "notes_on_the_results": {"notes": ["No lower state came from starting with parallel or opposed spins."]}, "run_times": {"relaxation_and_ground_state": ["The learned potential PET-MAD, first guess at the structure, which DFT may not use (6 atoms): 14 s on 4 vCPUs (AMD EPYC).", "r²SCAN single point, 9 runs (6 atoms): from 11 s (256 k-points, light settings) to 50 s (256 k-points, spin-polarised, light settings) on 4 vCPUs (AMD EPYC), summing to 3.4 min.", "r²SCAN single point, 2 runs (12 atoms, 128 k-points, spin-polarised, light settings): 13 to 15 s each on 16 vCPUs (AMD EPYC).", "r²SCAN relaxation (6 atoms, 336 k-points, 7 steps): 16 s on 16 vCPUs (AMD EPYC).", "r²SCAN single point with band energies (6 atoms, 384 k-points, bands at 482 k-points): 14 s on 16 vCPUs (AMD EPYC).", "r²SCAN single point with density of states (6 atoms, 144 k-points, 1,152-point k-mesh for the density of states): 10 s on 16 vCPUs (AMD EPYC).", "r²SCAN+SOC single point with density of states (6 atoms, 144 k-points, 1,152-point k-mesh for the density of states): 28 s on 16 vCPUs (AMD EPYC).", "Together these used 40 vCPU-minutes."]}}